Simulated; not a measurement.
{"material": "amorphous SiO₂/largely crystalline HfO₂ with an oxide layer of 75% Pa and 25% Nb", "family": "dipole layers between amorphous silica and largely crystalline hafnia", "design": {"dopant": "Nb", "codopant": "Pa", "share": 75}, "added_cations_1e14_per_cm2": {"Nb": 1.81, "Pa": 5.44}, "method": "Learned potentials made this structure. NEP89 quenched the two films, and PET-MAD relaxed them, and then, with every mass set to 25 u, melted the middle of the stack at 5000 K, held it at 3200 K for 4.5 ps, cooled it to 1400 K in 9 ps and then to 100 K, and relaxed it. r²SCAN at 500 eV (PAW, Γ point, dipole correction) then relaxed it for up to 12 steps, towards 0.12 eV/Å. Atoms tagged 0 stayed where the potentials put them, and those tagged 2 moved as one body. The undoped stacks' and crystalline oxides' values were calculated beforehand in the DFT code, with the same PAW files. A threshold shift is the vacuum step of a blank, which is the same stack with a layer of HfO₂, less this stack's.", "check_against_measurements": "This method missed its check: for six elements, differences between mean shifts were 0.32 V off, where 0.25 was allowed and predicting no change gives 0.44. That supports a large change's direction, and not its size. The other quantities are unchecked. No measured shift was compared for Nb. No measured shift was compared for Pa.", "limits": "There is no silicon channel, gate metal or fixed charge, and the layer was put at the interface by hand. The potentials have no explicit long-range electrostatics. PET-MAD's energies favour large dipoles more than r²SCAN's do, so it probably exaggerates differences between layers. The slab's free faces can set its gap. The melt's height is fixed by an assumed volume for each oxide, which the added thickness mostly repeats.", "note": "This is one small glass. Its step scatters from glass to glass by 0.6 to 1.2 V, depending on the layer, so only the mean of many is a prediction. A state's shares are as the DFT code divides it among the atoms, and another division would give other shares.", "zero_of_the_shifts": "The blank only adds HfO₂ to HfO₂, which should shift nothing, yet its vacuum step lies 0.26 ± 0.05 V from that of the stack with no layer, for an unknown cause. So the zero of these shifts is unsure by about that much, and those from the blank were mostly more negative than the measured ones. This layer's mean shift is negative from the blank and positive from the stack with no layer, so the calculation doesn't show which way it moves a threshold.", "threshold_shift_of_all_cells_V": {"mean": -0.155, "standard_error": 0.06, "cells": 128, "mean_from_the_stack_with_no_layer": 0.11}, "r2SCAN": {"vacuum_step_hafnia_less_silica_eV": -0.641, "slab_gap_eV": 2.781, "highest_filled_state_shares": {"O": 0.95, "Si": 0.0, "Hf": 0.04, "Pa": 0.01, "Nb": 0.0}, "lowest_empty_state_shares": {"O": 0.13, "Si": 0.0, "Hf": 0.02, "Pa": 0.84, "Nb": 0.01}, "threshold_shift_V": -0.982, "largest_force_left_eV_per_angstrom": 0.112, "dopants": {"Nb": {"effective_coordination_number": 4.64, "oxygen_bond_angstrom": 1.908, "share_of_its_oxygens_on_Si": 0.4, "share_of_its_oxygens_on_Hf": 0.6}, "Pa": {"effective_coordination_number": 5.59, "oxygen_bond_angstrom": 2.192, "share_of_its_oxygens_on_Si": 0.13, "share_of_its_oxygens_on_Hf": 0.83}}, "Si_O_Si_bridges": 43, "oxygens_on_one_Si": 10, "O_O_bonds": 0}, "structure_from_the_learned_potentials": {"cell_angstrom": [10.5, 10.5, 29.0], "elements": "O Si O Si O O O Si Si Si Si O O O O O O O Si O O O O O O O O Si Si O O O Si Si Si Si O O O O O Si O Si Si O O Si O O O Si Si Si O O Si O O O O O O O O O O Si Si O O Si O O O O Hf O Hf O Hf O O O O O O O Hf O O O O Hf O Hf Hf Hf Hf Hf O O O O O O O O Hf Hf O O O O O O O O Hf Hf O O Hf O Hf O O Hf O Hf O Hf O O Hf O Hf O Hf Hf O Hf O O Pa O Nb Pa O O Pa O O Pa O Pa O O O O O O O O O O O Nb Pa O O O", "tags": "1110001101110111100011001101110100101100111100011110000000010000010000011221121111111212211212212211222212111121112221121222222221121121221211221111111111111111111111111111", "positions_angstrom": [[6.511, 8.47, 12.726], [1.588, 0.593, 15.013], [6.426, 2.411, 9.712], [8.991, 2.382, 6.183], [5.299, 9.043, 7.082], [9.316, 6.219, 5.097], [2.066, 0.596, 13.432], [9.368, 1.985, 11.021], [4.609, 7.704, 7.665], [1.084, 3.856, 10.845], [5.448, 1.762, 10.867], [1.938, 0.465, 10.547], [9.418, 9.768, 7.444], [0.194, 4.882, 11.858], [6.909, 5.617, 9.427], [8.045, 5.723, 12.101], [4.3, 5.071, 9.445], [3.86, 3.095, 7.97], [1.38, 1.75, 6.542], [6.755, 5.609, 5.089], [2.124, 3.212, 11.887], [4.9, 7.543, 9.268], [10.026, 8.776, 5.096], [5.055, 3.831, 5.83], [1.542, 2.16, 15.52], [8.705, 1.125, 9.804], [8.08, 2.36, 7.536], [5.444, 6.112, 9.903], [9.425, 5.797, 11.371], [8.488, 9.546, 11.574], [10.437, 7.407, 7.294], [5.445, 2.621, 12.241], [5.292, 5.45, 5.763], [2.692, 6.386, 6.114], [2.835, 1.09, 9.321], [8.342, 5.941, 8.722], [5.378, 6.004, 11.513], [9.506, 5.598, 9.761], [0.071, 2.704, 6.455], [8.96, 0.892, 5.478], [1.885, 4.336, 9.53], [1.254, 0.361, 12.027], [10.389, 2.97, 10.234], [9.884, 8.823, 11.275], [9.948, 10.167, 5.946], [8.339, 5.241, 7.282], [8.464, 3.611, 5.264], [7.489, 1.561, 8.822], [10.382, 1.218, 12.04], [5.892, 1.067, 18.243], [5.995, 0.221, 11.182], [4.161, 2.634, 6.448], [5.199, 0.071, 7.597], [8.218, 5.172, 5.663], [0.951, 0.298, 5.943], [2.693, 2.35, 5.776], [10.4, 7.28, 5.664], [2.547, 5.174, 7.207], [3.906, 0.121, 8.575], [10.263, 8.769, 9.704], [8.208, 7.57, 8.563], [5.4, 6.366, 7.13], [3.919, 6.022, 5.079], [6.625, 0.3, 8.304], [1.715, 1.569, 8.105], [3.922, 1.91, 10.268], [4.995, 1.237, 6.471], [9.597, 8.398, 8.294], [3.162, 4.442, 8.535], [3.12, 7.67, 7.008], [1.366, 6.71, 5.262], [7.001, 9.935, 12.243], [9.038, 2.691, 14.41], [1.911, 9.717, 23.916], [1.912, 6.219, 23.921], [0.41, 1.233, 18.104], [1.552, 6.072, 18.252], [1.909, 2.717, 23.917], [6.404, 8.094, 16.513], [8.197, 5.874, 20.018], [9.484, 1.057, 19.646], [5.03, 8.541, 17.96], [5.496, 6.324, 20.182], [5.575, 9.62, 20.333], [5.247, 2.745, 20.293], [4.316, 4.47, 21.907], [7.219, 0.558, 13.403], [9.565, 4.475, 21.906], [3.062, 7.968, 23.492], [8.409, 9.683, 19.637], [7.79, 7.248, 17.693], [9.569, 7.967, 21.907], [4.704, 5.969, 14.011], [3.058, 0.968, 23.489], [6.837, 0.97, 22.104], [6.532, 6.523, 13.138], [0.476, 9.717, 22.387], [5.726, 6.219, 22.391], [4.193, 8.111, 19.731], [8.825, 5.875, 16.4], [9.562, 0.974, 21.904], [1.591, 4.47, 22.102], [9.602, 9.721, 23.855], [9.6, 2.722, 23.857], [5.586, 3.825, 17.87], [9.604, 6.219, 23.863], [10.366, 9.078, 17.58], [0.417, 9.995, 20.145], [4.618, 0.84, 19.707], [9.695, 4.434, 19.828], [6.841, 4.47, 22.101], [4.986, 8.888, 15.296], [8.538, 0.929, 17.471], [2.352, 8.151, 18.267], [4.312, 0.969, 21.907], [7.163, 6.219, 23.92], [4.353, 9.72, 23.865], [9.955, 5.689, 14.654], [7.117, 2.407, 17.57], [8.308, 0.97, 23.489], [0.299, 6.289, 20.271], [4.353, 6.217, 23.86], [8.312, 7.968, 23.491], [1.596, 7.968, 22.101], [3.058, 4.467, 23.491], [7.16, 2.721, 23.918], [6.843, 7.968, 22.103], [5.722, 2.72, 22.391], [7.162, 9.718, 23.917], [1.669, 10.134, 18.595], [7.989, 9.217, 15.806], [5.724, 9.718, 22.392], [0.045, 2.605, 20.408], [3.143, 9.861, 19.911], [0.473, 2.72, 22.388], [8.235, 2.674, 11.911], [8.31, 4.47, 23.49], [1.587, 0.968, 22.1], [0.218, 3.683, 14.78], [0.475, 6.22, 22.391], [0.102, 3.991, 16.641], [1.678, 2.862, 17.616], [4.318, 7.975, 21.91], [4.35, 2.719, 23.859], [8.838, 7.718, 19.638], [4.939, 6.446, 16.648], [7.32, 2.497, 13.692], [3.307, 8.132, 16.103], [2.35, 8.231, 14.135], [1.82, 6.637, 16.235], [5.494, 4.624, 15.767], [7.755, 4.345, 16.72], [1.858, 4.703, 14.137], [1.252, 6.657, 13.577], [3.02, 4.462, 17.635], [4.424, 4.606, 19.518], [9.988, 7.276, 11.817], [6.557, 2.372, 15.524], [3.052, 6.235, 19.677], [10.023, 6.187, 17.984], [0.679, 9.334, 12.101], [6.673, 4.33, 13.812], [1.044, 4.201, 18.978], [4.112, 3.474, 14.611], [2.628, 6.095, 12.142], [8.369, 2.879, 19.172], [7.173, 6.621, 15.179], [9.402, 10.142, 16.455], [3.804, 4.351, 12.756], [0.042, 0.034, 14.984], [2.936, 1.535, 18.579], [2.302, 10.254, 16.224]]}, "structure_after_r2SCAN": {"cell_angstrom": [10.5, 10.5, 29.0], "elements": "O Si O Si O O O Si Si Si Si O O O O O O O Si O O O O O O O O Si Si O O O Si Si Si Si O O O O O Si O Si Si O O Si O O O Si Si Si O O Si O O O O O O O O O O Si Si O O Si O O O O Hf O Hf O Hf O O O O O O O Hf O O O O Hf O Hf Hf Hf Hf Hf O O O O O O O O Hf Hf O O O O O O O O Hf Hf O O Hf O Hf O O Hf O Hf O Hf O O Hf O Hf O Hf Hf O Hf O O Pa O Nb Pa O O Pa O O Pa O Pa O O O O O O O O O O O Nb Pa O O O", "tags": "1110001101110111100011001101110100101100111100011110000000010000010000011221121111111212211212212211222212111121112221121222222221121121221211221111111111111111111111111111", "positions_angstrom": [[6.491, 8.582, 12.583], [1.739, 0.794, 14.859], [6.4, 2.46, 9.641], [8.991, 2.382, 6.183], [5.299, 9.043, 7.082], [9.316, 6.219, 5.097], [2.179, 0.717, 13.283], [9.382, 2.063, 10.969], [4.609, 7.704, 7.665], [1.093, 3.891, 10.826], [5.449, 1.811, 10.811], [1.92, 0.474, 10.486], [9.418, 9.768, 7.444], [0.195, 4.887, 11.859], [6.908, 5.609, 9.413], [8.065, 5.899, 12.061], [4.319, 5.048, 9.437], [3.86, 3.095, 7.97], [1.38, 1.75, 6.542], [6.755, 5.609, 5.089], [2.15, 3.256, 11.852], [4.894, 7.538, 9.262], [10.026, 8.776, 5.096], [5.055, 3.831, 5.83], [1.733, 2.358, 15.335], [8.693, 1.156, 9.804], [8.08, 2.36, 7.536], [5.446, 6.108, 9.877], [9.466, 5.854, 11.375], [8.529, 9.572, 11.541], [10.437, 7.407, 7.294], [5.476, 2.691, 12.173], [5.292, 5.45, 5.763], [2.692, 6.386, 6.114], [2.839, 1.104, 9.299], [8.342, 5.941, 8.722], [5.375, 6.015, 11.484], [9.518, 5.63, 9.763], [0.071, 2.704, 6.455], [8.96, 0.892, 5.478], [1.887, 4.393, 9.517], [1.261, 0.433, 11.965], [10.429, 3.001, 10.166], [9.926, 8.85, 11.262], [9.948, 10.167, 5.946], [8.339, 5.241, 7.282], [8.464, 3.611, 5.264], [7.477, 1.572, 8.812], [10.388, 1.294, 12.0], [5.979, 1.293, 18.015], [6.018, 0.288, 11.103], [4.161, 2.634, 6.448], [5.199, 0.071, 7.597], [8.218, 5.172, 5.663], [0.951, 0.298, 5.943], [2.693, 2.35, 5.776], [10.4, 7.28, 5.664], [2.547, 5.174, 7.207], [3.906, 0.121, 8.575], [10.291, 8.769, 9.69], [8.208, 7.57, 8.563], [5.4, 6.366, 7.13], [3.919, 6.022, 5.079], [6.625, 0.3, 8.304], [1.715, 1.569, 8.105], [3.911, 1.933, 10.254], [4.995, 1.237, 6.471], [9.597, 8.398, 8.294], [3.162, 4.442, 8.535], [3.12, 7.67, 7.008], [1.366, 6.71, 5.262], [7.04, 10.036, 12.16], [9.078, 2.892, 14.243], [2.125, 9.902, 23.672], [2.126, 6.404, 23.676], [0.536, 1.323, 17.817], [1.797, 6.242, 17.876], [2.123, 2.902, 23.672], [6.628, 8.31, 16.37], [8.484, 6.125, 19.748], [9.652, 1.223, 19.457], [5.181, 8.857, 17.682], [5.656, 6.461, 19.944], [5.747, 9.809, 20.08], [5.376, 2.918, 20.065], [4.53, 4.654, 21.662], [7.278, 0.694, 13.28], [9.779, 4.66, 21.661], [3.275, 8.153, 23.248], [8.58, 9.876, 19.494], [8.066, 7.499, 17.481], [9.783, 8.152, 21.663], [4.684, 6.096, 13.982], [3.272, 1.152, 23.245], [7.05, 1.155, 21.859], [6.52, 6.669, 13.061], [0.689, 9.902, 22.142], [5.94, 6.404, 22.147], [4.438, 8.276, 19.485], [8.937, 6.04, 16.217], [9.776, 1.159, 21.66], [1.805, 4.654, 21.858], [9.816, 9.906, 23.61], [9.814, 2.906, 23.612], [5.742, 4.051, 17.755], [9.818, 6.404, 23.618], [10.501, 9.211, 17.41], [0.599, 10.129, 19.913], [4.746, 1.0, 19.489], [9.905, 4.633, 19.584], [7.054, 4.655, 21.856], [5.267, 8.975, 15.009], [8.616, 1.088, 17.356], [2.532, 8.324, 17.894], [4.526, 1.154, 21.662], [7.377, 6.404, 23.675], [4.567, 9.905, 23.62], [10.099, 5.81, 14.518], [7.262, 2.619, 17.435], [8.521, 1.154, 23.244], [0.532, 6.515, 20.01], [4.567, 6.401, 23.616], [8.526, 8.153, 23.246], [1.81, 8.153, 21.856], [3.272, 4.652, 23.246], [7.373, 2.906, 23.673], [7.057, 8.152, 21.858], [5.936, 2.905, 22.146], [7.376, 9.902, 23.673], [1.845, 10.268, 18.36], [8.177, 9.444, 15.596], [5.938, 9.903, 22.147], [0.294, 2.779, 20.135], [3.304, 9.961, 19.682], [0.687, 2.904, 22.143], [8.26, 2.838, 11.795], [8.524, 4.654, 23.246], [1.801, 1.153, 21.856], [0.294, 3.802, 14.61], [0.689, 6.405, 22.146], [0.154, 4.021, 16.488], [1.799, 3.001, 17.431], [4.532, 8.159, 21.665], [4.563, 2.903, 23.614], [9.277, 7.954, 19.376], [5.097, 6.685, 16.547], [7.326, 2.648, 13.579], [3.557, 8.371, 15.837], [2.546, 8.419, 13.923], [2.06, 6.789, 15.852], [5.534, 4.81, 15.686], [7.818, 4.549, 16.551], [1.98, 4.816, 14.012], [1.44, 6.785, 13.511], [3.213, 4.598, 17.317], [4.525, 4.76, 19.353], [10.104, 7.308, 11.805], [6.66, 2.541, 15.416], [3.249, 6.448, 19.344], [10.287, 6.346, 17.676], [0.69, 9.409, 12.102], [6.62, 4.477, 13.688], [1.292, 4.431, 18.745], [4.205, 3.604, 14.538], [2.675, 6.119, 12.012], [8.567, 3.067, 19.005], [7.281, 6.781, 15.026], [9.556, 10.361, 16.332], [3.862, 4.41, 12.687], [0.171, 0.324, 14.874], [3.043, 1.665, 18.396], [2.502, 10.432, 16.012]]}, "run_times": ["melt and quench of 2 cells with the learned potential PET-MAD, 64 runs (172 atoms): 2,257 to 5,533 s each on 4 vCPUs (AMD EPYC, Intel Xeon).", "r²SCAN relaxation, 128 runs (172 atoms): 308 to 2,374 s each on 16 vCPUs (AMD EPYC, Intel Xeon).", "HSE06 single point, 4 runs (172 atoms): 555 to 691 s each on 16 vCPUs (AMD EPYC)."]}